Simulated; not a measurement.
{"conductor": "Ni (fcc)", "space_group": "Fm-3m (225)", "shape": "a free-standing wire along [110]", "atoms_in_the_bare_cut's_repeat": "Ni4", "nominal_diameter_nm_at_PBEsol's_lattice": 0.46, "series": ["The wires of Ni (fcc) along [110]"], "about": "The ballistic conductance counts the channels that are open along the current, with the atoms at rest. It's the most that this perfect periodic structure could pass, with ideal contacts, and isn't a resistivity: a real line conducts far less once it's longer than a mean free path, and roughness can scatter its surface's states most.", "method": "Plane-wave PAW DFT in VASP, in PBEsol, r²SCAN and RPBE, at 450 eV, with the datasets Ni, about 11 Å of vacuum and no dipole correction. The structure is PBEsol's, and in r²SCAN and RPBE it's scaled evenly to that method's own bulk volume, without being relaxed again. The self-consistent run, which gives the work function, has a Gaussian smearing of 0.06 eV, and k-points that span 60 Å or more. In its fixed potential we took the bands and their slopes at 104 k-points in PBEsol, on a mesh that is 4 times as fine near the Fermi level. Our own script then continued each level linearly across its cell of that mesh, found the chemical potential at 300 K, and averaged the number of open channels over the electrons' energies. The bulk's values are calculated likewise, along the same direction. The nominal diameter and cross-section are those of a cylinder that holds the conductor's atoms at the bulk's mean volume for an atom. The excess energy is at 0 K, over as much of the bulk crystal as its atoms make. 1 fΩ m² is 10⁻¹⁵ Ω m², and one quantum is 77.5 µS.", "structure_found_by": "Of the round cuts of about this diameter through the crystal, we took the one that breaks the fewest bonds for its girth, by a count of bonds and not by DFT. It keeps PBEsol's bulk lattice along its axis, in the shortest repeat. PBEsol relaxed all its atoms, both as cut and from a shaken start with no symmetry. The shaken one ended no lower, to within 4 meV, so PBEsol then relaxed the other. Longer repeats and other packings weren't searched, so it needn't be the lowest form, and a real wire might reconstruct or break up. PBEsol's relaxation has 0.1 eV of smearing, and k-points that span 80 Å or more. With those it also tried a start with parallel moments and one with mixed signs. As in the bulk, it was relaxed with moments, and the lowest state was kept. The other methods start from its moments. Each method's final run also started from larger moments, whose state is taken, with no further relaxation, if it's over 3 meV lower. PBEsol was also searched again with its final run's settings, from parallel and mixed moments, and the lowest settled state is taken if it's over 3 meV lower, in that method alone and with no further relaxation. Another magnetic order may be lower still.", "tests": "Our sums gave free electrons' exact conductance within 1% in one, two and three dimensions, but they can miscount at a node or a small gap, usually upwards, unless the mesh there is very fine. Several metals' bulk conductances are within about 1% of those that a second code, our DFT code, gave by another method, and CoSi's and CuAl2's within 3%. A finer mesh moved most tested bulks' by at most about 1%. In six wires, of Cu, Ru, Mo, NiAl, CoSi and NbAs, a cutoff of 600 eV, 5 Å more vacuum or denser k-points in the self-consistent run moved r²SCAN's conductance by at most 1.3%, its excess energy by 0.2% and its work function by 0.09 eV (2%). Two other settings matter more. ", "lab_check": "The conductance hasn't been checked against measurements. The work functions missed our check, on 24 clean faces of ten elements, in films of 1.5 nm or more, against Derry, Kern and Worth's recommended values (as arXiv:1902.07811 quotes them). On average r²SCAN's were 0.28 eV (5.9%) off, PBEsol's 0.20 eV (4.2%) and RPBE's 0.41 eV (8.7%), mostly too low, where our mark was 5%. Their changes between faces were 38 to 43% off, against a mark of 35%, though about 89% had the right sign.", "results": {"PBEsol": {"ballistic_conductance_along": {"[110]": {"in_quanta_of_2e2_over_h": 5.22, "per_area_of_the_cross_section_per_fOhm_m2": 2.39, "the_bulk's_per_fOhm_m2": 1.9, "over_the_bulk's": 1.25, "quanta_with_the_chemical_potential_shifted_by_eV": {"-0.2": 4.02, "-0.1": 3.93, "+0.1": 5.69, "+0.2": 5.06}, "percent_in_the_up_spin": 29, "conductivity_over_the_bulk's_if_all_states_had_one_lifetime": 1.3}}, "density_of_states_at_the_chemical_potential_per_eV_and_atom_of_the_conductor": 2.7, "the_bulk's_density_of_states": 1.67, "work_function_eV": 4.65, "excess_energy_eV_per_atom": 1.527, "excess_energy_per_nominal_surface_J_m2": 2.74, "moments_in_the_atoms'_spheres_muB": {"least": 0.81, "most": 0.85, "sum": 3.32}}, "r²SCAN": {"lengths_scaled_by": 1.0049, "ballistic_conductance_along": {"[110]": {"in_quanta_of_2e2_over_h": 2.53, "per_area_of_the_cross_section_per_fOhm_m2": 1.14, "the_bulk's_per_fOhm_m2": 1.7, "over_the_bulk's": 0.674, "quanta_with_the_chemical_potential_shifted_by_eV": {"-0.2": 3.05, "-0.1": 2.54, "+0.1": 2.87, "+0.2": 3.01}, "percent_in_the_up_spin": 59, "conductivity_over_the_bulk's_if_all_states_had_one_lifetime": 1.05}}, "density_of_states_at_the_chemical_potential_per_eV_and_atom_of_the_conductor": 0.385, "the_bulk's_density_of_states": 1.2, "work_function_eV": 4.32, "excess_energy_eV_per_atom": 1.377, "excess_energy_per_nominal_surface_J_m2": 2.45, "moments_in_the_atoms'_spheres_muB": {"least": 0.85, "most": 0.88, "sum": 3.46}}, "RPBE": {"lengths_scaled_by": 1.026, "ballistic_conductance_along": {"[110]": {"in_quanta_of_2e2_over_h": 3.99, "per_area_of_the_cross_section_per_fOhm_m2": 1.73, "the_bulk's_per_fOhm_m2": 1.74, "over_the_bulk's": 0.993, "quanta_with_the_chemical_potential_shifted_by_eV": {"-0.2": 4.11, "-0.1": 3.92, "+0.1": 3.98, "+0.2": 5.35}, "percent_in_the_up_spin": 38, "conductivity_over_the_bulk's_if_all_states_had_one_lifetime": 1.2}}, "density_of_states_at_the_chemical_potential_per_eV_and_atom_of_the_conductor": 1.91, "the_bulk's_density_of_states": 1.73, "work_function_eV": 4.32, "excess_energy_eV_per_atom": 1.16, "excess_energy_per_nominal_surface_J_m2": 1.98, "moments_in_the_atoms'_spheres_muB": {"least": 0.82, "most": 0.88, "sum": 3.4}}}, "agreement_on_the_conductance_per_area": {"[110]": {"range_across_methods_as_percent_of_their_mean": 71, "it_is": "above the bulk's in some methods, and below it in others"}}, "inside_the_wire": {"about": "In PBEsol. The shares of the conductance along [110] weigh each state by its projections on the atoms' spheres, which favour d orbitals.", "a_bond_joins_atoms_of_the_ideal_cut_within_A": 2.94, "percent_of_the_bulk's_bonds_lost": 46, "mean_change_in_a_bond's_length_percent": -2.9, "widest_distance_across_between_nuclei_A": 3.3, "percent_of_atoms_that_lost_a_bond": 100, "percent_of_the_conductance_on_those": 100}, "structure_in_PBEsol": {"repeat_A": [[2.4478, 0.0, 0.0]], "currents'_directions": {"[110]": [1.0, 0.0, 0.0]}, "atoms_A": [["Ni", 0.0, 4.282, 5.35], ["Ni", 1.224, 2.273, 5.322], ["Ni", 1.224, 4.977, 7.235], ["Ni", 0.0, 2.968, 7.207]], "their_moments_muB": [0.84, 0.8, 0.8, 0.84]}, "run_times": ["PBEsol relaxation of a bulk crystal, in VASP, 2 runs (1 atoms): 11 to 24 s each on 16 vCPUs (AMD EPYC, Intel Xeon).", "PBEsol bands of a bulk crystal, in VASP (1 atoms): 44 s on 16 vCPUs (AMD EPYC).", "r²SCAN relaxation of a bulk crystal, in VASP, 2 runs (1 atoms): 54 to 55 s each on 16 vCPUs (AMD EPYC, Intel Xeon).", "r²SCAN bands of a bulk crystal, in VASP (1 atoms): 229 s on 16 vCPUs (AMD EPYC).", "RPBE relaxation of a bulk crystal, in VASP, 2 runs (1 atoms): 16 to 18 s each on 16 vCPUs (AMD EPYC, Intel Xeon).", "RPBE bands of a bulk crystal, in VASP (1 atoms): 101 s on 16 vCPUs (AMD EPYC).", "PBEsol relaxation of a wire, in VASP, 3 runs (4 atoms): 61 to 78 s each on 16 vCPUs (AMD EPYC, Intel Xeon).", "PBEsol single point of a wire, in VASP, 5 runs (4 atoms): 47 to 197 s each on 16 vCPUs (AMD EPYC, Intel Xeon).", "PBEsol bands of a wire, in VASP (4 atoms): 188 s on 16 vCPUs (AMD EPYC).", "PBEsol single point of a bulk crystal, in VASP (1 atoms): 130 s on 16 vCPUs (AMD EPYC).", "r²SCAN bands of a wire, in VASP (4 atoms): 484 s on 16 vCPUs (Intel Xeon).", "r²SCAN single point of a wire, in VASP (4 atoms): 254 s on 16 vCPUs (AMD EPYC).", "r²SCAN single point of a bulk crystal, in VASP (1 atoms): 308 s on 16 vCPUs (AMD EPYC).", "RPBE bands of a wire, in VASP (4 atoms): 227 s on 16 vCPUs (AMD EPYC).", "RPBE single point of a wire, in VASP (4 atoms): 51 s on 16 vCPUs (AMD EPYC).", "RPBE single point of a bulk crystal, in VASP (1 atoms): 127 s on 16 vCPUs (Intel Xeon)."]}